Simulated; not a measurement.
{"formula": "KTlSb2O4", "space_group": "C2", "property": "refractive index and optical absorption", "method": {"name": "r²SCAN by independent particles, moved to HSE06's gap, without excitons, local fields, phonons or spin–orbit coupling", "program": "dft", "known_error": "In our tests on 54 crystals with direct gaps over 1.2 eV, it missed the refractive index measured below the gap by 3% on average, while Abbe numbers were about a quarter too high, and absorption near the edge was often only half the measured."}, "notes": ["If p, d or f levels of Tl and Sb form a band edge, spin–orbit coupling mixes them, which can brighten a weak or forbidden transition, though not one that parity forbids, and can shrink the spread between polarisations.", "The onsets share the error of HSE06's gap. In our tests on 31 oxides and halides of Zn, Cd, Ga, In, Ge, Sn or Sb, HSE06's gap was nearly always narrower than the measured one, by 0.55 eV on average.", "Coordinates of k are in the reciprocal axes of the conventional cell.", "The remaining notes are on the crystal's structure and ground state.", "The gap in r²SCAN is typically 20 to 30% too narrow, by our tests."], "values": {"refractive_index_at_long_wavelengths": 2.06, "electronic_permittivity": 4.24, "refractive_index_at_589_nm": 2.15, "refractive_index_at_589_nm_by_polarisation": {"along b": 2.05, "nearly perpendicular to the bc plane": 2.15, "at 7° from c": 2.25}, "birefringence_at_long_wavelengths": 0.176, "birefringence_at_589_nm": 0.208, "abbe_number": 15, "onset_of_direct_absorption_at_1_per_μm_eV": 3.25, "onset_above_band_gap_eV": 0.54, "onset_of_direct_absorption_at_10_per_μm_eV": 3.88, "direct_absorption_at_589_nm_per_μm": 0, "efficiency_of_an_ideal_solar_cell_0.5_μm_thick_by_direct_absorption_percent": 2.2}, "structure": {"cell": {"a": 7.478, "b": 9.854, "c": 5.485, "beta": 125.96}, "sites": [["K", "2a", 0, 0, 0], ["Tl", "2b", 0, 0.2792, 0.5], ["Sb", "2a", 0, 0.5542, 0], ["Sb", "2b", 0, 0.7293, 0.5], ["O", "4c", 0.1976, 0.6757, 0.9693], ["O", "4c", 0.2015, 0.6111, 0.4692]], "relaxed_in": "r²SCAN", "starting_structure": "a calculated one from the Open Quantum Materials Database"}, "ground_state": {"method": "r²SCAN", "program": "dft", "energy_above_hull_meV_per_atom": 20, "magnetic_order": "none"}, "notes_on_the_results": {"notes": ["Every transition is moved up by 0.60 eV, which makes the least direct gap 3.04 eV, as in HSE06. The band gap in HSE06 is 2.71 eV, and without phonons nothing is absorbed between the two.", "The transition across r²SCAN's least direct gap, at the zone-boundary point k = (0, 1, 0), is weak: its Kane energy 2|p|²/m is 0.07 eV, as a mean over polarisations. The first transition at that point whose mean Kane energy is 1 eV or more lies 0.79 eV higher.", "Some polarisation reaches 1 per μm at 3.17 eV, and at 3.33 eV all of them do, a spread of 0.17 eV. The first polarisation lies along c and the last at 18° from a, 75° apart.", "Up to 10 eV, the mean ε₂, smoothed by 0.1 eV, has a peak of 5.3 at 5.4 eV.", "Sunlight (AM1.5G) offers 3.9 mA/cm² above the band gap of 2.71 eV, of which a film 500 nm thick on a mirror, with no reflection at its front, absorbs 1.0 by direct transitions. With only the radiative loss of a perfect absorber with that gap, a film's efficiency would be 2.2%. With so indirect a gap a real film also absorbs with a phonon's help, as silicon does, and could be far more efficient."]}, "run_times": {"this_property": ["HSE06 single point with band energies (8 atoms, 60 k-points, bands at 2 k-points): 28 s on 16 vCPUs (Intel Xeon).", "r²SCAN single point with independent-particle optics (8 atoms, 5×5×5 k-mesh, 70 bands, k·p interpolation between the k-points): 74 s on 4 vCPUs (Intel Xeon).", "r²SCAN single point with independent-particle optics (8 atoms, 5×5×5 k-mesh, 1 k-point for the optics, 14 empty bands): 31 s on 4 vCPUs (Intel Xeon).", "Together these used 14 vCPU-minutes."]}}